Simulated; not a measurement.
{"material": "amorphous Si₀.₇Y₀.₃O₁.₈₅ on 4H-SiC", "family": "amorphous insulators on GaN and silicon carbide", "design": {"channel": "4H-SiC", "host": "Si", "guest": "Y", "share": 0.3, "nitrogen": 0}, "what": "one cell of amorphous Si₀.₇Y₀.₃O₁.₈₅", "formula": "Y12O74Si28", "method": "Quenched from the melt with the learned potential PET-MAD, which also gave the vibrations, and relaxed with its cell in r²SCAN (our DFT code). The gap with vibrations is from one snapshot, so its difference from the gap at rest is noisy. A gap is at Γ. It passes over one filled level for every 20 anions, and up to as many empty ones that are spread over fewer than ten atoms. The optical permittivity is from r²SCAN in VASP.", "check_against_measurements": {"summary": "Barriers for holes were compared with 18 photoemission values from three groups, mostly of simple oxides on GaN. A change of insulator within one group's values was 0.63 eV off, against 1.03 eV for predicting no change, but among the metal oxides alone it was hardly better than predicting no change. Barriers for electrons failed the same check (1.6 eV off, no better than no change), and oxynitrides, the interface's own dipole and the other properties are unchecked.", "properties": {"barrier for holes": {"bar": "missed, with an error in a change of 0.63 eV, where 0.5 was allowed and predicting no change gives 1.03", "least_change_taken_as_resolved": "0.65 eV"}}, "failed": {"barrier for electrons": "an error in a change of 1.63 eV, against a bar of 0.50 and 1.60 for predicting no change"}}, "known_limit": "Against 12 measured cases on GaN and SiC, ten of this method's conduction edges were within about 0.8 eV, as often high as low. MgO's was about 3 eV too low, and that of an oxide of Al and Ti 1.5 eV too high. So a change in the barrier for electrons between insulators was no better than predicting none.", "caveats": ["By our own rule, a cell is partly crystallised if its cations' strongest Bragg peak is over half a perfect crystal's. Glassy ones have 0.15 to 0.4 of it, and some lie between.", "The hybrid's gaps of these glasses can miss those of real films by about 2 eV either way. Silica's is 9.9 eV against a measured 8.9 (Afanas'ev and Stesmans, 2000), and MgO's barriers on GaN are 2.3 eV for holes and 0.1 for electrons, against a measured 1.2 and 2.8 (Supardan and colleagues, 2019)."], "quench_ps": 13.8, "partly_crystallised": false, "density_g_cm3": 3.092, "optical_permittivity_zz": 2.58, "gap_ev": {"r2scan": 5.313, "hse06": 6.403, "dielectric_dependent_pbe0": 8.517, "dielectric_dependent_pbe0_with_vibrations": 8.116}, "cations": {"Si": {"anions_around": 4.0, "median_bond_angstrom": 1.619}, "Y": {"anions_around": 6.417, "median_bond_angstrom": 2.324}}, "largest_force_left_ev_angstrom": 0.024, "structure_from_learned_potential": {"lattice_angstrom": [[11.86, 0.0, 0.0], [0.0, 11.86, 0.0], [0.0, 0.0, 11.86]], "sites_fractional": [["O", 0.599, 0.6214, 0.9259], ["O", 0.7157, 0.2049, 0.3639], ["O", 0.0856, 0.4881, 0.5449], ["Si", 0.8332, 0.8342, 0.9909], ["Si", 0.2098, 0.1824, 0.6095], ["O", 0.014, 0.8545, 0.7061], ["O", 0.869, 0.519, 0.5764], ["Si", 0.2252, 0.8259, 0.9971], ["Si", 0.5053, 0.4607, 0.4862], ["O", 0.1799, 0.1641, 0.0604], ["Si", 0.9676, 0.4238, 0.5753], ["O", 0.2239, 0.8458, 0.8622], ["O", 0.4991, 0.7374, 0.6941], ["Si", 0.7842, 0.5431, 0.681], ["Si", 0.6403, 0.1789, 0.7478], ["Si", 0.5612, 0.4014, 0.7031], ["Y", 0.3319, 0.7025, 0.8086], ["O", 0.2253, 0.1575, 0.4692], ["Si", 0.4374, 0.8147, 0.5995], ["O", 0.7625, 0.2353, 0.7639], ["O", 0.9623, 0.3232, 0.485], ["O", 0.3883, 0.5454, 0.9069], ["Y", 0.1342, 0.4033, 0.7897], ["Si", 0.0809, 0.1987, 0.1473], ["O", 0.2717, 0.6986, 0.0058], ["O", 0.7009, 0.8032, 0.9993], ["O", 0.2135, 0.582, 0.703], ["Si", 0.7637, 0.7722, 0.5669], ["O", 0.6873, 0.7569, 0.4568], ["Y", 0.9142, 0.1756, 0.6299], ["O", 0.4729, 0.8315, 0.8993], ["O", 0.9499, 0.519, 0.0925], ["O", 0.5564, 0.4187, 0.8391], ["O", 0.4926, 0.8114, 0.125], ["O", 0.2042, 0.3167, 0.6154], ["Y", 0.6361, 0.7741, 0.8234], ["Si", 0.7772, 0.0855, 0.3881], ["O", 0.5858, 0.3569, 0.4547], ["O", 0.7211, 0.3711, 0.0365], ["O", 0.3997, 0.4644, 0.4028], ["O", 0.0796, 0.703, 0.5658], ["O", 0.2011, 0.4484, 0.3127], ["O", 0.6795, 0.0012, 0.4483], ["Si", 0.9112, 0.6447, 0.1272], ["O", 0.2155, 0.2721, 0.8657], ["O", 0.4936, 0.1823, 0.362], ["O", 0.3165, 0.3423, 0.0574], ["O", 0.337, 0.961, 0.3724], ["O", 0.1075, 0.8464, 0.0621], ["O", 0.6471, 0.0864, 0.6489], ["Y", 0.1317, 0.3139, 0.4078], ["Si", 0.9088, 0.0126, 0.1744], ["O", 0.3124, 0.8333, 0.646], ["O", 0.0557, 0.3338, 0.1374], ["Y", 0.1552, 0.0004, 0.3644], ["O", 0.5497, 0.6971, 0.29], ["O", 0.3089, 0.0991, 0.6552], ["O", 0.142, 0.4886, 0.9827], ["O", 0.7885, 0.6451, 0.1816], ["Si", 0.6394, 0.9763, 0.5751], ["Si", 0.0776, 0.8209, 0.1927], ["O", 0.8463, 0.8669, 0.8578], ["Si", 0.5721, 0.6937, 0.421], ["O", 0.5043, 0.9397, 0.5761], ["O", 0.8816, 0.0966, 0.4696], ["O", 0.32, 0.9112, 0.0525], ["O", 0.8613, 0.9385, 0.072], ["O", 0.042, 0.0005, 0.854], ["O", 0.0075, 0.9351, 0.2376], ["O", 0.0926, 0.1258, 0.6514], ["O", 0.6807, 0.4548, 0.6661], ["O", 0.5274, 0.4674, 0.0629], ["Si", 0.2909, 0.5375, 0.3589], ["Si", 0.94, 0.9454, 0.7879], ["Si", 0.5054, 0.1333, 0.9734], ["Y", 0.404, 0.0847, 0.4795], ["O", 0.5489, 0.233, 0.0542], ["O", 0.0893, 0.9193, 0.5127], ["Si", 0.0178, 0.8224, 0.5722], ["Y", 0.2937, 0.5193, 0.0778], ["O", 0.7026, 0.8735, 0.6401], ["Si", 0.6045, 0.3491, 0.0981], ["O", 0.5819, 0.5722, 0.4769], ["Si", 0.2716, 0.2377, 0.9844], ["O", 0.9092, 0.7242, 0.0143], ["O", 0.7445, 0.6752, 0.6629], ["O", 0.9702, 0.3621, 0.698], ["Si", 0.4546, 0.8915, 0.0215], ["Y", 0.1805, 0.9696, 0.732], ["O", 0.3248, 0.6185, 0.2539], ["Si", 0.517, 0.5131, 0.9295], ["O", 0.5212, 0.0103, 0.0302], ["O", 0.3738, 0.1503, 0.9484], ["O", 0.2527, 0.6076, 0.4721], ["O", 0.8674, 0.0247, 0.7094], ["O", 0.5534, 0.2674, 0.6893], ["O", 0.9838, 0.3618, 0.9281], ["O", 0.1141, 0.1737, 0.2784], ["Y", 0.3753, 0.8022, 0.2752], ["O", 0.6008, 0.3449, 0.2342], ["O", 0.8105, 0.0323, 0.2657], ["O", 0.9652, 0.126, 0.1253], ["Si", 0.0335, 0.4261, 0.0373], ["Si", 0.5958, 0.2686, 0.3494], ["Si", 0.1637, 0.5982, 0.5762], ["O", 0.0071, 0.7056, 0.2076], ["O", 0.1875, 0.8302, 0.2703], ["O", 0.4572, 0.7588, 0.4715], ["Y", 0.8125, 0.3716, 0.8815], ["O", 0.8887, 0.8018, 0.5294], ["O", 0.8284, 0.5352, 0.8063], ["O", 0.5846, 0.1291, 0.8607], ["O", 0.4671, 0.4536, 0.6196], ["Y", 0.6261, 0.6761, 0.1182]]}, "structure_after_r2scan": {"lattice_angstrom": [[11.87, 0.081, 0.656], [0.081, 11.976, 0.464], [0.656, 0.464, 11.53]], "sites_fractional": [["O", 0.6154, 0.6237, 0.935], ["O", 0.755, 0.2225, 0.3929], ["O", 0.1282, 0.4792, 0.575], ["Si", 0.7965, 0.8387, 0.003], ["Si", 0.226, 0.1892, 0.5928], ["O", 0.9655, 0.8115, 0.7171], ["O", 0.9091, 0.5078, 0.5633], ["Si", 0.1959, 0.8205, 0.9907], ["Si", 0.5134, 0.4644, 0.4781], ["O", 0.164, 0.2007, 0.0116], ["Si", 0.0086, 0.4137, 0.5697], ["O", 0.1954, 0.8314, 0.8509], ["O", 0.5058, 0.7429, 0.7067], ["Si", 0.8034, 0.5285, 0.6625], ["Si", 0.652, 0.1748, 0.7563], ["Si", 0.5822, 0.4053, 0.6948], ["Y", 0.3321, 0.7024, 0.8173], ["O", 0.2574, 0.2108, 0.4483], ["Si", 0.4511, 0.8219, 0.6077], ["O", 0.7816, 0.2163, 0.7474], ["O", 0.0202, 0.3288, 0.4682], ["O", 0.4106, 0.5632, 0.9299], ["Y", 0.16, 0.4073, 0.7806], ["Si", 0.0672, 0.1906, 0.1216], ["O", 0.2576, 0.7003, 0.0103], ["O", 0.6628, 0.8152, 0.0219], ["O", 0.2351, 0.5905, 0.7025], ["Si", 0.7695, 0.7672, 0.5568], ["O", 0.6937, 0.7568, 0.4522], ["Y", 0.9314, 0.1698, 0.6035], ["O", 0.4594, 0.8476, 0.8988], ["O", 0.8998, 0.5116, 0.1109], ["O", 0.5708, 0.4362, 0.8285], ["O", 0.4281, 0.8116, 0.1282], ["O", 0.2374, 0.2898, 0.6717], ["Y", 0.6276, 0.7859, 0.8354], ["Si", 0.8083, 0.0975, 0.3845], ["O", 0.5972, 0.3627, 0.4512], ["O", 0.7317, 0.3255, 0.0103], ["O", 0.3969, 0.4482, 0.4215], ["O", 0.0818, 0.6897, 0.5689], ["O", 0.2173, 0.476, 0.3038], ["O", 0.7206, 0.0139, 0.4679], ["Si", 0.8631, 0.6384, 0.1434], ["O", 0.2636, 0.3896, 0.9213], ["O", 0.541, 0.1692, 0.3775], ["O", 0.2791, 0.3247, 0.1389], ["O", 0.2988, 0.9618, 0.3603], ["O", 0.0747, 0.826, 0.0668], ["O", 0.6352, 0.0641, 0.6869], ["Y", 0.1581, 0.3059, 0.3184], ["Si", 0.8942, 0.008, 0.161], ["O", 0.3207, 0.8381, 0.6497], ["O", 0.0206, 0.3177, 0.1527], ["Y", 0.1107, 0.9843, 0.3584], ["O", 0.5495, 0.771, 0.2889], ["O", 0.3105, 0.0824, 0.6216], ["O", 0.1147, 0.515, 0.0787], ["O", 0.7346, 0.637, 0.1995], ["Si", 0.6497, 0.9783, 0.5889], ["Si", 0.0383, 0.8008, 0.205], ["O", 0.8076, 0.8806, 0.8629], ["Si", 0.5776, 0.7144, 0.4105], ["O", 0.5193, 0.9428, 0.5662], ["O", 0.9329, 0.0924, 0.4263], ["O", 0.2743, 0.9222, 0.0247], ["O", 0.8337, 0.9397, 0.0736], ["O", 0.0169, 0.9871, 0.8207], ["O", 0.9734, 0.9227, 0.2385], ["O", 0.1042, 0.1263, 0.6166], ["O", 0.7021, 0.4514, 0.6309], ["O", 0.542, 0.4421, 0.0605], ["Si", 0.3163, 0.5363, 0.3562], ["Si", 0.9155, 0.9308, 0.7695], ["Si", 0.4984, 0.1459, 0.9958], ["Y", 0.3989, 0.0747, 0.4445], ["O", 0.5434, 0.2158, 0.0949], ["O", 0.091, 0.9063, 0.5384], ["Si", 0.0085, 0.8022, 0.5812], ["Y", 0.2849, 0.5211, 0.0911], ["O", 0.7046, 0.8601, 0.6408], ["Si", 0.6192, 0.3277, 0.0974], ["O", 0.5725, 0.58, 0.4237], ["Si", 0.2767, 0.2803, 0.0096], ["O", 0.87, 0.7261, 0.0245], ["O", 0.7626, 0.6597, 0.6496], ["O", 0.9895, 0.3376, 0.6946], ["Si", 0.4116, 0.901, 0.0201], ["Y", 0.1733, 0.957, 0.7034], ["O", 0.3822, 0.6098, 0.2457], ["Si", 0.5371, 0.5152, 0.9331], ["O", 0.4703, 0.018, 0.0415], ["O", 0.3845, 0.2072, 0.9591], ["O", 0.27, 0.626, 0.4551], ["O", 0.8681, 0.0087, 0.6675], ["O", 0.5756, 0.2713, 0.6958], ["O", 0.0091, 0.3961, 0.9351], ["O", 0.1177, 0.1433, 0.2412], ["Y", 0.3463, 0.7962, 0.3043], ["O", 0.64, 0.3351, 0.232], ["O", 0.8022, 0.0603, 0.2539], ["O", 0.969, 0.109, 0.0911], ["Si", 0.0108, 0.4385, 0.0662], ["Si", 0.6303, 0.2686, 0.3602], ["Si", 0.184, 0.6027, 0.5778], ["O", 0.9524, 0.6956, 0.2241], ["O", 0.1432, 0.8081, 0.283], ["O", 0.4617, 0.7589, 0.4874], ["Y", 0.8546, 0.339, 0.8649], ["O", 0.8984, 0.7986, 0.5075], ["O", 0.8298, 0.501, 0.7922], ["O", 0.5977, 0.1436, 0.8882], ["O", 0.4862, 0.4635, 0.6198], ["Y", 0.5765, 0.6774, 0.1345]]}, "run_times": ["r²SCAN and HSE06 on the channel's crystal in our DFT code (8 atoms): 8 s on 16 vCPUs (Intel Xeon).", "melt, quench and vibrations of the glass with PET-MAD, 6 runs (114 atoms): 1,018 to 1,078 s each on 4 vCPUs (Intel Xeon).", "r²SCAN relaxation of the glass in our DFT code, 6 runs (114 atoms): 362 to 572 s each on 16 vCPUs (AMD EPYC, Intel Xeon).", "levels of the glass in our DFT code, once with HSE06 and twice with dielectric-dependent PBE0, 6 runs (114 atoms): 192 to 746 s each on 16 vCPUs (AMD EPYC, Intel Xeon).", "melt and quench of the insulator on the channel with PET-MAD, 10 runs (277 atoms): 970 to 1,846 s each on 16 vCPUs (AMD EPYC, Intel Xeon).", "r²SCAN relaxation of the stack in our DFT code, 10 runs (373 atoms): 137 to 242 s each on 16 vCPUs (AMD EPYC, Intel Xeon)."]}